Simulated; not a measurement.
{"formula": "V2P5", "space_group": "Pnma", "property": "electric field gradients and quadrupole couplings", "method": {"name": "r²SCAN", "program": "dft", "known_error": "In our tests on 74 crystals, none a known magnet or with a U, 83 quadrupole couplings lay typically 10% from the measured ones, but small ones can be far off, and in four salts with nearly degenerate d orbitals Fe's Mössbauer splittings were mostly 1.6 to 3 times too large."}, "notes": ["The gradients are for atoms at rest. Vzz is the tensor's principal value of largest size. A coupling is the size of eQVzz/h, for the isotope's tabulated quadrupole moment Q (Stone, IAEA, INDC(NDS)-0833, 2021). A site's number counts its element's sites in the structure's order.", "The gradients are those of the magnetic state, whose order, uneven filling of the orbitals or slight distortion can give a site a gradient or an asymmetry that the structure's symmetry forbids. Where it makes a site's atoms differ, the largest is given. An NQR line leaves out the hyperfine field of that order, which would split it."], "caution": "The crystal's structure or ground state is in some doubt; see the notes after the results.", "structure": {"cell": {"a": 15.947, "b": 3.221, "c": 7.604}, "sites": [["V", "4c", 0.0952, 0.25, 0.1638], ["V", "4c", 0.2727, 0.25, 0.1756], ["P", "4c", 0.0198, 0.25, 0.8839], ["P", "4c", 0.0419, 0.25, 0.4546], ["P", "4c", 0.1202, 0.25, 0.6848], ["P", "4c", 0.3111, 0.25, 0.8476], ["P", "4c", 0.3126, 0.25, 0.4991]], "relaxed_in": "r²SCAN", "starting_structure": "a guess, made by putting other elements into another crystal's structure, and relaxing or resizing it with learned potentials"}, "values": {"sites": {"V1": {"Vzz_1e21_V_per_m2": 2.99, "asymmetry": 0.25, "Vzz_axis": "along b", "isotope": "51V", "quadrupole_coupling_size_MHz": 3.75, "highest_NQR_line_MHz": 0.799}, "V2": {"Vzz_1e21_V_per_m2": 2.22, "asymmetry": 0.18, "Vzz_axis": "along b", "isotope": "51V", "quadrupole_coupling_size_MHz": 2.8, "highest_NQR_line_MHz": 0.597}, "P1": {"Vzz_1e21_V_per_m2": -7.32, "asymmetry": 0.62}, "P2": {"Vzz_1e21_V_per_m2": -5.57, "asymmetry": 0.2}, "P3": {"Vzz_1e21_V_per_m2": 6.81, "asymmetry": 0.5}, "P4": {"Vzz_1e21_V_per_m2": -2.74, "asymmetry": 0.76}, "P5": {"Vzz_1e21_V_per_m2": -1.32, "asymmetry": 0.69}}}, "ground_state": {"method": "r²SCAN", "program": "dft", "energy_above_hull_meV_per_atom": 63, "magnetic_order": "antiferromagnetic", "kind_of_order_is_decided_in_this_method": false}, "notes_on_the_results": {"notes": ["By Löwdin's projections, V1's d orbitals hold 4.11 electrons, and dxy + dx²−y² − (dxz + dyz)/2 − dz² is +0.11, with z along the axis of Vzz; V2's d orbitals hold 4.09 electrons, and dxy + dx²−y² − (dxz + dyz)/2 − dz² is +0.07, with z along the axis of Vzz. These counts move charge from anions to cations, so they compare only between sites with like neighbours, and to about 0.03 electron. A positive imbalance makes Vzz more positive, but uneven p orbitals, which aren't counted, often outweigh it.", "At P1, P2, P3, P4 and P5, a coarser mesh of k-points may change the gradient by up to a quarter, or by 0.04 × 10²¹ V/m² where it is small.", "The remaining notes are on the crystal's structure and ground state.", "The magnetic order is undecided, since the lowest states are too close to rank with confidence. DFT often gives a metal weak moments that the real one lacks, so this one's may not be real."]}, "run_times": {"this_property": ["r²SCAN single point with electric field gradients, 2 runs (28 atoms, spin-polarised): 2.5 min (144 k-points) and 2.6 min (288 k-points) on 16 vCPUs (AMD EPYC).", "r²SCAN single point (28 atoms, 240 k-points, spin-polarised): 3.2 min on 16 vCPUs (AMD EPYC).", "Together these used 2.2 vCPU-hours."]}}